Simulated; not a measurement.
{"formula": "Li2MnP4O12", "space_group": "Pnma", "property": "refractive index and optical absorption", "method": {"name": "r²SCAN+U by independent particles, moved to HSE06's gap, without excitons, local fields, phonons or spin–orbit coupling", "program": "dft", "known_error": "We have no test on magnets, and in our tests on 54 other crystals with direct gaps over 1.2 eV, it missed the refractive index measured below the gap by 3% on average."}, "notes": ["In a magnet one shift for all transitions is crude, and those within an ion's own shell, which colour many such crystals, are missing.", "The onsets share the error of HSE06's gap. We have no test on such salts of divalent manganese, and in our tests on ten ionic halides without moments, to which it gave 4 to 6 eV, HSE06 was 1.1 to 2.6 eV narrower than the measured band gap.", "The remaining notes are on the crystal's structure and ground state.", "In our tests on oxides of divalent Mn or Ni, the gap in r²SCAN with a U was mostly too narrow, by up to 1.8 eV.", "r²SCAN+U can choose the wrong magnetic order, or give one to a crystal that really has none."], "values": {"refractive_index_at_long_wavelengths": 1.6, "electronic_permittivity": 2.54, "refractive_index_at_589_nm": 1.61, "refractive_index_at_589_nm_by_polarisation": {"along a": 1.62, "along b": 1.59, "along c": 1.61}, "birefringence_at_long_wavelengths": 0.03, "birefringence_at_589_nm": 0.031, "abbe_number": 77, "onset_of_direct_absorption_at_1_per_μm_eV": 7.09, "onset_above_band_gap_eV": 1.35, "onset_of_direct_absorption_at_10_per_μm_eV": 8.48, "direct_absorption_at_589_nm_per_μm": 0, "efficiency_of_an_ideal_solar_cell_0.5_μm_thick_by_direct_absorption_percent": 0.0}, "structure": {"cell": {"a": 9.438, "b": 9.31, "c": 10.093}, "sites": [["Li", "8d", 0.0057, 0.1013, 0.1741], ["Mn", "4c", 0.0121, 0.25, 0.8044], ["P", "4c", 0.2272, 0.25, 0.5154], ["P", "4c", 0.3057, 0.25, 0.1059], ["P", "8d", 0.2081, 0.5367, 0.3877], ["O", "4c", 0.1446, 0.25, 0.6394], ["O", "4c", 0.1495, 0.25, 0.1253], ["O", "4c", 0.3855, 0.25, 0.52], ["O", "4c", 0.4012, 0.25, 0.2228], ["O", "8d", 0.1166, 0.5707, 0.2711], ["O", "8d", 0.135, 0.0587, 0.8781], ["O", "8d", 0.1477, 0.6162, 0.5161], ["O", "8d", 0.1722, 0.1241, 0.4217]], "relaxed_in": "r²SCAN+U (U = 1.7 eV on Mn)", "starting_structure": "a measured one from the Crystallography Open Database"}, "ground_state": {"method": "r²SCAN+U", "program": "dft", "energy_above_hull_meV_per_atom": 10, "magnetic_order": "antiferromagnetic"}, "notes_on_the_results": {"notes": ["Every transition is moved up by 1.08 eV, which makes the least direct gap 5.74 eV, as in HSE06. That is also its band gap.", "The transition across r²SCAN+U's least direct gap, at Γ, is forbidden or nearly so: its Kane energy 2|p|²/m is under 0.01 eV. The first transition at that point whose mean Kane energy is 1 eV or more lies 2.73 eV higher.", "Direct absorption that is under 1 per μm, but can still matter in a thick piece, begins at the least direct gap of 5.74 eV.", "Some polarisation reaches 1 per μm at 6.66 eV, and each has done so by 6.83 eV. But they don't all reach it at once until 7.13 eV. By axis, it is first reached at 6.66 eV along a, 6.82 eV along b and 6.73 eV along c.", "Up to 13 eV, the mean ε₂, smoothed by 0.1 eV, has a peak of 3.7 at 11.4 eV."]}, "run_times": {"this_property": ["HSE06 single point with band energies (76 atoms, 8 k-points, bands at 4 k-points, spin-polarised): 2.0 min on 32 vCPUs (AMD EPYC).", "r²SCAN+U single point with independent-particle optics (76 atoms, 54 k-points, 447 bands, k·p interpolation between the k-points, spin-polarised): 5.2 min on 16 vCPUs (AMD EPYC).", "r²SCAN+U single point with independent-particle optics (76 atoms, 54 k-points, 1 k-point for the optics, 151 empty bands, spin-polarised): 6.3 min on 16 vCPUs (AMD EPYC).", "Together these used 4.2 vCPU-hours."]}}